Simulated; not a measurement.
{"formula": "Sr2CrO3Br", "space_group": "P4/nmm", "property": "lattice thermal conductivity", "of": {"temperature_K": 600}, "method": {"name": "the phonons' Boltzmann equation with three-phonon, four-phonon and isotope scattering but none by spins, and wave-like tunnelling between branches, on forces from r²SCAN+U+rVV10", "program": "The DFT code, phono3py 4.13 and FourPhonon 1.3, with our own scripts for the force constants", "known_error": "In our test of r²SCAN+rVV10 near 300 K on 14 crystals of layers or chains, and none of molecules, it was typically a factor of 1.4 from the measured value, and mostly too high. None of those was a metal or a magnet, or held hydrogen."}, "notes": ["The crystal is taken as perfectly ordered, and any mixing of its elements on one kind of site, as in a solid solution, would usually lower the conductivity, and greatly if their masses differ widely.", "The conductivity is a mean over directions, for the perfect lattice as it is at 0 K, whether or not that survives to this temperature.", "The force constants were fitted to the forces in 38 randomly displaced supercells, with Born charges found by perturbation theory with PBEsol+U, on the crystal as relaxed in that, with a U of 2.8 eV on Cr.", "The strongest bonds set the cubic forces' share, which says little of a loosely held atom.", "The carriers' medians are weighted by the heat that each mode carries, and that of the free path needn't be the product of the other two. These medians follow whichever modes still carry the heat, so more scattering can raise them.", "Branches are counted from the lowest at each wavevector.", "The phonons' mesh has 507 wavevectors, and a listed mode's share of the heat is that of all its equivalent wavevectors together. The modes nearest Γ also stand for the longer waves that the mesh misses, so their shares, and those of the lowest frequencies, depend on the mesh.", "Tunnelling between branches is in the conductivity, and is left out of the shares of the heat and of the medians.", "An element's sites are numbered in the order in which the structure lists them.", "The heat capacity and the diffusivity too are the vibrations' alone.", "Wavevectors q are in the reciprocal axes of the conventional cell.", "The remaining notes are on the crystal's structure and ground state.", "In our tests on oxides, the gap in r²SCAN with a U missed measured ones by 0.5 eV on average, and was about as often too wide as too narrow.", "r²SCAN+U+rVV10 can choose the wrong magnetic order, or give one to a crystal that really has none."], "caution": "Some of these results are doubtful; see the notes after them.", "values": {"conductivity_W_per_m_K": 2.2, "conductivity_by_axis_W_per_m_K": {"a": 2.9, "b": 2.9, "c": null}, "isotopically_pure_conductivity_W_per_m_K": 2.2, "conductivity_in_100_nm_grains_W_per_m_K": 1.8, "frequency_below_which_heat_is_carried_in_100_nm_grains_cm-1": {"50%": 69, "90%": 332}, "percent_of_heat_by_the_lowest_three_branches_in_100_nm_grains": 50, "lattice_thermal_diffusivity_mm2_per_s": 0.91, "isochoric_heat_capacity_MJ_per_m3_K": 2.41, "heat_carriers": {"median_free_path_nm": 15, "median_speed_km_per_s": 2.7, "median_lifetime_ps": 5.2, "percent_of_heat_capacity_that_carries_half_the_heat": 1.1}, "frequency_below_which_heat_is_carried_cm-1": {"50%": 59, "90%": 305}, "percent_of_heat_by_frequency_cm-1": {"0 to 50": 38, "50 to 100": 36, "100 to 150": 7, "150 to 200": 3, "200 to 250": 1, "250 to 300": 3, "300 to 350": 4, "350 to 400": 2, "over 400": 5}, "percent_of_heat_by_branch": {"1": 20, "2": 19, "3": 18, "4": 5, "5": 7, "6": 4, "7 to 42": 26}, "modes_that_carry_the_most_heat": [{"branch": 3, "at": "q = (1/13, 0, 0)", "equivalent_wavevectors": 4, "frequency_cm-1": 38, "speed_km_per_s": 5.6, "lifetime_ps": 16, "percent_of_heat": 6.6}, {"branch": 2, "at": "q = (1/13, 1/13, 0)", "equivalent_wavevectors": 4, "frequency_cm-1": 31, "speed_km_per_s": 3.2, "lifetime_ps": 27, "percent_of_heat": 3.2}, {"branch": 1, "at": "q = (1/13, 0, 0)", "equivalent_wavevectors": 4, "frequency_cm-1": 18, "speed_km_per_s": 2.9, "lifetime_ps": 27, "percent_of_heat": 3.0}, {"branch": 3, "at": "q = (1/13, 0, 1/3)", "equivalent_wavevectors": 8, "frequency_cm-1": 42, "speed_km_per_s": 3.8, "lifetime_ps": 7.7, "percent_of_heat": 2.9}, {"branch": 2, "at": "q = (1/13, 1/13, 1/3)", "equivalent_wavevectors": 8, "frequency_cm-1": 37, "speed_km_per_s": 3.0, "lifetime_ps": 13, "percent_of_heat": 2.6}, {"branch": 2, "at": "q = (1/13, 0, 0)", "equivalent_wavevectors": 4, "frequency_cm-1": 25, "speed_km_per_s": 3.8, "lifetime_ps": 13, "percent_of_heat": 2.5}, {"branch": 2, "at": "q = (1/13, 0, 1/3)", "equivalent_wavevectors": 8, "frequency_cm-1": 31, "speed_km_per_s": 3.3, "lifetime_ps": 8.4, "percent_of_heat": 2.3}, {"branch": 5, "at": "q = (1/13, 1/13, 1/3)", "equivalent_wavevectors": 8, "frequency_cm-1": 65, "speed_km_per_s": 4.0, "lifetime_ps": 6.0, "percent_of_heat": 2.1}], "heat_capacity_weighted_anharmonic_linewidth_percent_of_frequency": 5.0, "cubic_forces_at_classical_thermal_displacements_percent_of_harmonic": 22, "four_phonon_percent_of_heat_carrying_phonons_scattering": 13, "tunnelling_percent_of_conductivity": 14}, "structure": {"origin_choice": 2, "cell": {"a": 3.935, "c": 14.84}, "sites": [["Sr", "2c", 0.25, 0.25, 0.0901], ["Sr", "2c", 0.25, 0.25, 0.3222], ["Cr", "2c", 0.25, 0.25, 0.8001], ["O", "2c", 0.25, 0.25, 0.9267], ["O", "4f", 0.75, 0.25, 0.2157], ["Br", "2c", 0.25, 0.25, 0.5867]], "relaxed_in": "r²SCAN+U+rVV10 (U = 1 eV on Cr)", "starting_structure": "a calculated one, made by putting other elements into a structure from the Materials Project or the Crystallography Open Database and relaxing it with the learned potential PET-OMat"}, "ground_state": {"method": "r²SCAN+U+rVV10", "program": "dft", "energy_above_hull_meV_per_atom": 0, "magnetic_order": "antiferromagnetic"}, "notes_on_the_results": {"notes": ["The lowest value by direction isn't settled, since much of it is tunnelling between modes, which this method overestimates across weakly bound layers or chains. So only the highest counts as a value.", "The forces are those of the antiferromagnetic state that was calculated, at 0 K. Its spins then have less symmetry than the crystal, so the fit averages the force constants over their domains, and misses the harmonic forces by 0.7%. Heat that the spins carry is left out, and so is their scattering of phonons. That scattering would lower the lattice's part, above all where the spins are disordered. In our test at 300 K, MnF₂, MnO and MnTe, and NiO and Fe₂O₃ with a U, came out at 0.7 to 1.4 times their measured conductivities, but Cr₂O₃ at 3.4 times.", "The conductivity would be 16% higher without four-phonon scattering, and 1% lower in the relaxation-time approximation.", "Our own correction for the longest sound waves, which phono3py's mesh samples poorly, gives 10% of the conductivity.", "The grains' walls are taken to scatter every phonon. The conductivity in grains includes 0.31 W/(m K) of tunnelling, which was calculated again with the walls' scattering added to the modes' widths.", "Tunnelling isn't calculated again for the mean values without four-phonon scattering and with one isotope of each element, but is held at 0.31 W/(m K).", "By the fitted force constants, the lowest optical mode at Γ is 49 cm⁻¹, moving the atoms mostly perpendicular to c, with 47% of its kinetic energy on Sr (35% on Sr2 and 12% on Sr1), 29% on Br, 13% on Cr and 11% on O; and the lowest mode of the waves that double the cell, at Z, is 24 cm⁻¹, moving the atoms mostly perpendicular to c, with 55% of its kinetic energy on Sr (31% on Sr1 and 24% on Sr2), 16% on Cr, 15% on Br and 14% on O. Under 40 cm⁻¹ the fit can be off by tens of cm⁻¹, and can hide a weak instability. A mode can be low because its atoms are heavy, so these shares needn't show which atom is held most loosely.", "At 600 K its phonons are strongly damped. Heat then also shifts their frequencies, which is left out, and can change the value by a third or more.", "A separate calculation of its harmonic spectrum, by frozen waves, found no imaginary mode at its own wavevectors."]}, "run_times": {"this_property": ["Drawing of randomly displaced supercells: 2 s on 4 vCPUs (AMD EPYC).", "r²SCAN+U+rVV10 single point, 42 runs (spin-polarised): from 14 s (140 atoms, 1 k-point) to 4.3 min (140 atoms, 2×2×2 k-mesh) on 16 vCPUs, summing to 44 min.", "PBEsol+U single point (28 atoms, 18 k-points, spin-polarised): 33 s on 4 vCPUs (Intel Xeon).", "PBEsol+U relaxation, 2 runs (28 atoms, spin-polarised): 10 s (100 k-points, 2 steps) and 21 s (18 k-points, 8 steps) on 16 vCPUs.", "PBEsol+U single point with band energies, 2 runs (28 atoms, 100 k-points, spin-polarised): 17 s (bands at 48 k-points) and 44 s (bands at 19 k-points) on 16 vCPUs.", "PBEsol+U DFPT permittivity and Born charges with their ground state (28 atoms, 32 k-points, further k-points of its own for the field's response, spin-polarised): 81 s on 16 vCPUs (AMD EPYC).", "phono3py and FourPhonon, phonon Boltzmann transport with three-phonon scattering and randomly sampled four-phonon processes, after a fit of force constants to given forces (14 atoms, 507 three-phonon q-points): 3.0 min on 16 vCPUs (Intel Xeon).", "Together these used 13 vCPU-hours."]}}